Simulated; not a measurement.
{"formula": "Au4InBi", "space_group": "F-43m", "property": "band gap", "method": {"name": "HSE06, without phonons or spin–orbit coupling, but for the values that name the coupling", "program": "dft", "known_error": "In our tests HSE06 closed several narrow gaps, of up to 0.3 eV, and an optical one of 0.75 eV. A zero can also be false where the real crystal has a lower symmetry."}, "values": {"band_gap_eV": 0.0, "band_gap_with_spin_orbit_eV": 0.0}, "structure": {"cell": {"a": 7.95}, "sites": [["Au", "16e", 0.6251, 0.6251, 0.6251], ["In", "4a", 0, 0, 0], ["Bi", "4c", 0.25, 0.25, 0.25]], "relaxed_in": "r²SCAN", "starting_structure": "a calculated one from the Alexandria database"}, "ground_state": {"method": "r²SCAN", "program": "dft", "energy_above_hull_meV_per_atom": 88, "band_gap_eV": 0.0, "band_gap_with_spin_orbit_eV": 0.0, "magnetic_order": "none"}, "notes_on_the_results": {"notes": ["When HSE06 is made self-consistent with spin–orbit coupling, there is still no gap."]}, "run_times": {"this_property": ["HSE06 single point with band energies (6 atoms, 5×5×5 k-mesh, bands at 11 k-points): 45 s on 16 vCPUs (Intel Xeon).", "r²SCAN+SOC single point with band energies (6 atoms, 6×6×6 k-mesh, with a search for the band edges over many further k-points): 15 s on 16 vCPUs (Intel Xeon).", "HSE06+SOC single point with band energies (6 atoms, 5×5×5 k-mesh, bands at 4 k-points): 5.8 min on 16 vCPUs (Intel Xeon).", "Together these used 1.8 vCPU-hours."]}}